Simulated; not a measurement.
{"formula": "TaNbFe", "space_group": "I4mm", "property": "Bader charges", "method": {"name": "r²SCAN, with Bader's analysis of the density", "program": "our DFT code", "known_error": "In our tests on over 100 crystals, our DFT code's and VASP's mean charges of an element differed by 0.01 e in the median, and by about 0.3 e at most, in perchlorates, where our DFT code's match a calculation with all the electrons."}, "notes": ["A Bader charge is not an oxidation state: in a salt it's usually smaller, and in an alloy it also counts how the atoms share the space.", "Our own script averages the atoms' charges, and gives any maximum of the density on a bond between two like atoms of a non-metal or metalloid to those atoms.", "Electrons between the atoms, as in an electride, count as an atom's unless the density has a maximum there.", "The values leave out spin–orbit coupling.", "The remaining notes are on the crystal's structure and ground state.", "r²SCAN puts the magnetic metals Cr, Fe and Co too low in energy beside many of their compounds, so one that has been made can seem unstable, most of all where that element is among its competing phases.", "r²SCAN can give a metal moments that are too large, or that the real one lacks, and can choose the wrong order."], "values": {"mean_charges_e": {"Ta": 0.3, "Nb": 0.45, "Fe": -0.75}, "mean_basin_volumes_Å3": {"Ta": 17.1, "Nb": 15.9, "Fe": 14.7}}, "structure": {"cell": {"a": 3.112, "c": 9.842}, "sites": [["Ta", "2a", 0, 0, 0], ["Nb", "2a", 0, 0, 0.3115], ["Fe", "2a", 0, 0, 0.6536]], "relaxed_in": "r²SCAN", "starting_structure": "a calculated one from the Alexandria database"}, "ground_state": {"method": "r²SCAN", "program": "our DFT code", "energy_above_hull_meV_per_atom": 75, "magnetic_order": "ferromagnetic"}, "run_times": {"this_property": ["Our DFT code, r²SCAN single point with Bader charges (3 atoms, 4,608 k-points, spin-polarised): 93 s on 4 vCPUs (Intel Xeon)."]}}